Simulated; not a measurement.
{"formula": "Tl4GeSe4", "space_group": "C2/c", "property": "orbital make-up of the electronic states", "method": {"name": "r²SCAN+rVV10, with Löwdin's projections of the states", "program": "our DFT code", "known_error": "In our tests on 61 crystals, our DFT code and VASP agreed within 0.05 eV on a centre and 1 point on a share nine times in ten, but another choice of orbitals often changes a share by 10 to 60% of itself, and typically moves a centre by 0.1 eV, or by 0.3 for an early metal's d and 0.7 for a metal's p."}, "notes": ["Our DFT code projects the states on free atoms' orbitals, made orthogonal by Löwdin's method, and our own script averages over energy, so counts and shares are approximate.", "A shell's centre is the mean energy of the middle 80% of its filled states, over all its element's atoms, and its marks are the means around their 10% and 90% points. Its count includes its share of the bonds, so a formally empty shell has one too.", "Energies are from the valence-band top, and states are counted down to −17 eV. A shell may have gaps between its marks, so its centre is a mean and needn't be a level. Weight in a distant band can pull a mark far out, and the centre too.", "The shares of the highest filled and the lowest empty state are means over any states that are degenerate with them. Those within 0.3 eV can differ, since a flatter band nearby can outweigh that state.", "The rest of the states lies in shells that aren't named, such as most elements' outer s, or in no orbital, as between the atoms.", "These states are calculated without spin–orbit coupling, which would split Se 4p and Tl 6p.", "The remaining notes are on the crystal's structure and ground state.", "The gap in r²SCAN+rVV10 is typically 20 to 30% too narrow, by our tests.", "With spin–orbit coupling a gap in r²SCAN+rVV10 is usually too narrow, so it needn't be nearer the real one than the gap without."], "caution": "The crystal's structure or ground state is in some doubt; see the notes after the results.", "values": {"filled_shells": {"Tl 6s": {"electrons_per_atom": 1.8, "centre_eV": -4.61, "lower_mark_eV": -6.4, "upper_mark_eV": -0.9}, "Tl 6p": {"electrons_per_atom": 1.1, "centre_eV": null, "lower_mark_eV": null, "upper_mark_eV": -0.9}, "Ge 4s": {"electrons_per_atom": 1.3, "centre_eV": -9.54, "lower_mark_eV": -14.0, "upper_mark_eV": -6.7}, "Ge 4p": {"electrons_per_atom": 2.3, "centre_eV": null, "lower_mark_eV": null, "upper_mark_eV": -2.6}, "Se 4p": {"electrons_per_atom": 4.5, "centre_eV": -2.18, "lower_mark_eV": -5.7, "upper_mark_eV": -0.6}}, "shares_within_0.3_eV_of_the_valence_band_top_percent": {"Se 4p": 64, "Tl 6s": 26, "Tl 6p": 7, "Ge 4p": 1, "the rest": 2}, "shares_within_0.3_eV_of_the_conduction_band_bottom_percent": {"Tl 6p": 45, "Se 4p": 26, "Ge 4s": 17, "Tl 6s": 3, "Ge 4p": 2, "the rest": 8}, "shares_of_the_highest_filled_state_percent": {"Se 4p": 59, "Tl 6s": 32, "Tl 6p": 6, "the rest": 2}, "shares_of_the_lowest_empty_state_percent": {"Tl 6p": 37, "Se 4p": 32, "Ge 4s": 26, "Ge 4p": 1, "Tl 6s": 1, "the rest": 4}}, "structure": {"cell": {"a": 11.704, "b": 7.328, "c": 24.921, "beta": 99.88}, "sites": [["Tl", "4a", 0, 0, 0], ["Tl", "4e", 0, 0.169, 0.25], ["Tl", "8f", 0.1089, 0.2193, 0.8205], ["Tl", "8f", 0.192, 0.4602, 0.5016], ["Tl", "8f", 0.1902, 0.1307, 0.6645], ["Ge", "8f", 0.0621, 0.3772, 0.1239], ["Se", "8f", 0.0145, 0.3459, 0.5753], ["Se", "8f", 0.1042, 0.1911, 0.3811], ["Se", "8f", 0.1537, 0.4575, 0.2128], ["Se", "8f", 0.1989, 0.2181, 0.0822]], "relaxed_in": "r²SCAN+rVV10", "starting_structure": "a calculated one from the Materials Project"}, "ground_state": {"method": "r²SCAN+rVV10", "program": "our DFT code", "energy_above_hull_meV_per_atom": 0, "magnetic_order": "none"}, "notes_on_the_results": {"notes": ["Part of Tl 6p lies far down, among the s bands, which pull its lower mark down to −12.7 eV, and can pull its centre too, which comes out at −3.89 eV, so neither is given as a value.", "Part of Ge 4p lies far down, among the s bands, which pull its lower mark down to −12.7 eV, and can pull its centre too, which comes out at −5.61 eV, so neither is given as a value.", "The remaining notes are on the crystal's structure and ground state.", "The ground state's band edges weren't searched for again with spin–orbit coupling, so its gap with that may be too wide."]}, "run_times": {"this_property": ["Our DFT code, r²SCAN+rVV10 single point with density of states (36 atoms, 4×4×4 k-mesh, 9×9×9 k-mesh for the density of states): 15 min on 16 vCPUs (Intel Xeon)."]}}